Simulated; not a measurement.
{"formula": "Cu2MgSiS4", "space_group": "Pmn2_1", "property": "Pockels effect", "method": {"name": "r²SCAN perturbation theory for χ⁽²⁾, the Raman tensors, the Born charges and the vibrations at Γ, in a clamped cell at 0 K and at low optical frequency", "program": "The DFT code for χ⁽²⁾, the Raman tensors and the refractive indices, 0.2.0 for the vibrations, the Born charges and the clamped permittivity, and 0.2.0 for the crystal's structure, with our own scripts for combining those by Veithen, Gonze and Ghosez's formula", "known_error": "In our tests on ten bulk crystals with gaps over 1.5 eV in r²SCAN, a main entry was typically 16% from the measured one and 0.6 to 1.3 times it, but three or four times off against films of AlN and GaN, and other entries were rougher."}, "notes": ["r is in Voigt's notation, with x, y and z along a, b and c. Symmetry gives the entries that aren't listed, and all change sign in the inverted crystal.", "Each largest value is over all polarisations of the light and directions of the field. The field's sense, which isn't given, is the one that makes r positive, and its parts' signs follow that.", "A field E changes the refractive index n by −n³rE/2.", "Where copper's 3d shell is filled, it lies too high in r²SCAN, which tends to make the gap far too narrow, so the electrons' response may be several times too large.", "The remaining notes are on the crystal's structure and ground state.", "r²SCAN puts Cu's and Ag's filled d levels too high, so such a compound's gap is typically 0.6 to 1.1 eV too narrow, and can close."], "values": {"largest_r_pm_per_V": 0.51, "largest_n3r_pm_per_V": 7.88, "largest_n3r_over_the_permittivity_along_the_field_pm_per_V": 0.95, "of_the_largest_r": {"light_polarised": "along c", "field": "along c", "electrons_part_pm_per_V": -0.03, "ions_part_pm_per_V": 0.54, "clamped_permittivity_along_the_field": 8.28, "vibrations_that_give_most": [{"frequency_cm-1": 295, "part_pm_per_V": 0.48, "kinetic_energy": "84% on S"}, {"frequency_cm-1": 269, "part_pm_per_V": 0.18, "kinetic_energy": "91% on S"}]}, "r_pm_per_V": {"r33": -0.51, "r13": -0.42, "r23": 0.25, "r42": 0.12, "r51": -0.01}, "electrons_parts_pm_per_V": {"r33": 0.03, "r13": -0.46, "r23": -0.11, "r42": -0.11, "r51": -0.43}, "ions_parts_pm_per_V": {"r33": -0.54, "r13": 0.04, "r23": 0.36, "r42": 0.23, "r51": 0.42}, "refractive_indices_for_light_polarised": {"along a": 2.406, "along b": 2.474, "along c": 2.487}}, "structure": {"cell": {"a": 7.543, "b": 6.405, "c": 6.17}, "sites": [["Cu", "4b", 0.2479, 0.1767, 0], ["Mg", "2a", 0, 0.3438, 0.4894], ["Si", "2a", 0, 0.6782, 0.9919], ["S", "2a", 0, 0.3589, 0.8887], ["S", "2a", 0, 0.6953, 0.3389], ["S", "4b", 0.2284, 0.8381, 0.8691]], "relaxed_in": "r²SCAN", "starting_structure": "a measured one from the Crystallography Open Database"}, "ground_state": {"method": "r²SCAN", "program": "dft", "energy_above_hull_meV_per_atom": 2, "magnetic_order": "none"}, "notes_on_the_results": {"notes": ["The electrons' response keeps r²SCAN's own gap, which is about 2.2 eV on its k-mesh, though a mesh can miss the band edges. The cell is clamped, as above its acoustic resonances, so the part that a piezoelectric strain adds is left out.", "The product n³r is largest for about the same light and field as r.", "The ratio of n³r to the clamped permittivity along the field is largest for about the same light and field as r.", "The structure was relaxed with older ones. The vibrations and the Born charges have the older ones too."]}, "run_times": {"this_property": ["r²SCAN DFPT Γ-point phonons, permittivity and Born charges with their ground state (16 atoms, 54 k-points, 360-point k-mesh for the field's response in a reduced basis): 7.5 min on 16 vCPUs (AMD EPYC).", "r²SCAN DFPT Raman tensors and χ⁽²⁾ with their ground state (16 atoms, 48 k-points, further k-points of its own for the field's response): 5.7 min on 16 vCPUs (Intel Xeon).", "Together these used 3.5 vCPU-hours."]}}